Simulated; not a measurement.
{"formula": "KNa3TcO5", "space_group": "C2/m", "property": "refractive index and optical absorption", "method": {"name": "r²SCAN by independent particles, moved to HSE06's gap, without excitons, local fields, phonons or spin–orbit coupling", "program": "dft", "known_error": "We have no test on magnets, and in our tests on 54 other crystals with direct gaps over 1.2 eV, it missed the refractive index measured below the gap by 3% on average."}, "notes": ["The onsets share the error of HSE06's gap. In our one test on a magnet of a 4d or 5d metal HSE06's gap was about 2 eV wider than the measured one, and in 44 magnetic insulators of 3d metals it missed by 0.7 eV on average.", "The remaining notes are on the crystal's structure and ground state.", "r²SCAN can choose the wrong magnetic order, or give one to a crystal that really has none."], "caution": "Some of these results are doubtful; see the notes after them.", "values": {"refractive_index_at_long_wavelengths": 1.88, "electronic_permittivity": 3.54, "refractive_index_at_589_nm": 1.89, "refractive_index_at_589_nm_by_polarisation": {"along b": 1.75, "nearly perpendicular to the ab plane": 1.85, "at 3° from a": 2.06}, "birefringence_at_long_wavelengths": 0.207, "birefringence_at_589_nm": 0.312, "abbe_number": null, "onset_of_direct_absorption_at_1_per_μm_eV": 1.88, "onset_above_band_gap_eV": 0.06, "onset_of_direct_absorption_at_10_per_μm_eV": 2.89, "direct_absorption_at_589_nm_per_μm": 0.26, "efficiency_of_an_ideal_solar_cell_0.5_μm_thick_by_direct_absorption_percent": 11.0}, "structure": {"cell": {"a": 8.924, "b": 7.449, "c": 8.945, "beta": 103.99}, "sites": [["K", "4g", 0, 0.2491, 0], ["Na", "4i", 0.3129, 0, 0.2343], ["Na", "8j", 0.0967, 0.2432, 0.3864], ["Tc", "4i", 0.1936, 0, 0.7656], ["O", "4i", 0.023, 0, 0.2391], ["O", "4i", 0.2474, 0, 0.969], ["O", "4i", 0.4048, 0, 0.7498], ["O", "8j", 0.1649, 0.2135, 0.6572]], "relaxed_in": "r²SCAN", "starting_structure": "a guess, made by putting other elements into another crystal's structure, and relaxing or resizing it with learned potentials"}, "ground_state": {"method": "r²SCAN", "program": "dft", "energy_above_hull_meV_per_atom": 0, "magnetic_order": "antiferromagnetic"}, "notes_on_the_results": {"notes": ["Every transition is moved up by 1.40 eV, which makes the least direct gap 1.87 eV, as in HSE06. The band gap in HSE06 is 1.82 eV, and without phonons nothing is absorbed between the two.", "The transition across r²SCAN's least direct gap is forbidden or nearly so: its Kane energy 2|p|²/m is under 0.01 eV. No transition at that point up to 3.0 eV higher has a mean Kane energy of 1 eV.", "Some polarisation reaches 1 per μm at 1.87 eV, and each has done so by 3.64 eV. But they don't all reach it at once until 3.95 eV.", "Up to 9 eV, the mean ε₂, smoothed by 0.1 eV, has 6 peaks, of which the lowest in energy and the most prominent are 0.39 at 2.4 eV, 3.7 at 5.0 eV, 2.1 at 6.1 eV and 5.0 at 7.4 eV.", "Light of 589 nm lies above the direct gap, so the index there is the real part of a complex one, which we haven't tested and which can change fast with the wavelength. The mean index doesn't rise from 656 nm to 486, where it is 2.01 and 1.93, so it has no Abbe number.", "Sunlight (AM1.5G) offers 19.1 mA/cm² above the band gap of 1.82 eV, of which a film 500 nm thick on a mirror, with no reflection at its front, absorbs 8.0. With only the radiative loss of a perfect absorber with that gap, a film's efficiency would be 11.0%. That is as uncertain as the absorption near the edge.", "The shift exceeds the gap that it corrects, so the strength of the absorption near the edge is uncertain. Where that absorption is strong, the index is uncertain too, even at long wavelengths. In a magnet one shift for all transitions is crude, and those within an ion's own shell, which colour many such crystals, are missing.", "HSE06 can hold up moments and open a false gap in a compound of a 4d or 5d metal that is really a metal, as many ruthenates and molybdates are.", "The remaining notes are on the crystal's structure and ground state.", "Without a U, the gap in r²SCAN of a compound with moments on an open d shell can be several times too narrow."]}, "run_times": {"this_property": ["HSE06 single point with band energies (40 atoms, 18 k-points, bands at 6 k-points, spin-polarised): 2.5 min on 32 vCPUs (Intel Xeon).", "r²SCAN single point with independent-particle optics (40 atoms, 180 k-points, 90-point k-mesh for the optics, 304 bands, k·p interpolation between the k-points, spin-polarised): 4.8 min on 16 vCPUs (Intel Xeon).", "r²SCAN single point with independent-particle optics (40 atoms, 180 k-points, 1 k-point for the optics, 66 empty bands, spin-polarised): 2.3 min on 16 vCPUs (Intel Xeon).", "Together these used 3.2 vCPU-hours."]}}